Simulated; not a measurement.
{"formula": "CdGa4Sb4Se", "space_group": "R3m", "property": "surface energy and band edges", "of": {"face": "(1 0 -1 1)", "terminations": ["half a plane of Cd, with Sb at 0.19 Å beneath it as cut", "half a plane of Cd, with Sb at 0.55 Å beneath it as cut"]}, "method": {"name": "r²SCAN+rVV10 on a slab", "program": "dft"}, "notes": ["The cut leaves half of one plane on each side, and a face that ends in a whole plane can have very different values.", "The cut breaks 6.5 Ga–Sb (2.63 to 2.64 Å), 2.0 Cd–Se (2.69 Å) and 0.7 Cd–Sb (2.77 Å) bonds per nm², for the two new faces together.", "The slab's two sides differ, so its energy and stress are their means, and any pair of numbers is in the order of the terminations.", "The slab is bare and stoichiometric. A learned potential (PET-OMat) chose its cut.", "The values leave out spin–orbit coupling.", "The remaining notes are on the crystal's structure and ground state.", "The ground state's two gaps alone don't show whether spin–orbit coupling has inverted the bands.", "With spin–orbit coupling a gap in r²SCAN+rVV10 is usually too narrow, unless the bands are inverted, so it needn't be nearer the real one than the gap without."], "caution": "Some of these results are doubtful; see the notes after them.", "structure": {"cell": {"a": 4.312, "c": 53.007}, "sites": [["Cd", "3a", 0, 0, 0], ["Ga", "3a", 0, 0, 0.1981], ["Ga", "3a", 0, 0, 0.3986], ["Ga", "3a", 0, 0, 0.5979], ["Ga", "3a", 0, 0, 0.7982], ["Sb", "3a", 0, 0, 0.1481], ["Sb", "3a", 0, 0, 0.5479], ["Sb", "3a", 0, 0, 0.7481], ["Sb", "3a", 0, 0, 0.9478], ["Se", "3a", 0, 0, 0.3526]], "relaxed_in": "r²SCAN+rVV10", "starting_structure": "a calculated one, made by putting other elements into a structure from the Materials Project or the Crystallography Open Database and relaxing it with the learned potential PET-OMat", "slab": {"atoms": 100, "thickness_A": 18.6, "surface_cell": {"a": 8.62, "b": 17.84, "gamma": 96.9}}}, "values": {"mean_surface_energy_J_per_m2": null, "ionisation_energy_eV": null, "electron_affinity_eV": null}, "ground_state": {"method": "r²SCAN+rVV10", "program": "dft", "energy_above_hull_meV_per_atom": 7, "magnetic_order": "none"}, "notes_on_the_results": {"notes": ["As cut, the slab seems to have an electric field inside, from a polar cut or from charge that passes between its sides, and it wasn't relaxed. Another termination of this face needn't have one. Such a field tilts a slab's levels, and makes its energy depend on its thickness. So its figures are unreliable, and none is given as a value.", "The remaining notes are on the crystal's structure and ground state.", "In r²SCAN+rVV10, a gap as narrow as this crystal's is often half the real one, or less."], "on_the_method": {"known_error": "None applies, since it gives no value."}}, "run_times": {"this_property": ["The learned potential PET-OMat, first guess at the structure, which DFT may not use (10 atoms): 9 s on 4 vCPUs (AMD EPYC).", "The learned potential PET-OMat, screening and relaxations of candidate slabs, 5 runs (at most 128 atoms): from 18 s (1 face) to 7.5 min (14 faces) on 16 vCPUs, summing to 12 min.", "r²SCAN+rVV10 relaxation in a fixed cell, 4 runs (6 k-points, cell with vacuum): from 47 s (50 atoms, 4 steps) to 2.5 min (80 atoms, 4 steps) on 16 vCPUs (AMD EPYC), summing to 6.5 min.", "r²SCAN+rVV10 single point, 9 runs: from 13 s (10 atoms, 98 k-points) to 3.0 min (10 atoms, 676 k-points) on 4 vCPUs, summing to 11 min.", "r²SCAN+rVV10 single point, 25 runs: from 19 s (20 atoms, 49 k-points, cell with vacuum) to 14 min (100 atoms, 28 k-points, cell with vacuum) on 16 vCPUs, summing to 1.7 h.", "r²SCAN+rVV10 single point (160 atoms, 14 k-points, cell with vacuum): 11 min on 32 vCPUs (AMD EPYC).", "r²SCAN+rVV10 single point with band energies, 2 runs (80 atoms, cell with vacuum): 4.6 min (7 k-points, bands at 15 k-points) and 6.6 min (8 k-points, bands at 17 k-points) on 16 vCPUs (AMD EPYC).", "r²SCAN+rVV10 single point with band energies, 2 runs (10 atoms, bands at 1 k-point): 10 s (64 k-points) and 17 s (100 k-points) on 4 vCPUs.", "HSE06 single point with band energies (10 atoms, 64 k-points, bands at 3 k-points): 59 s on 16 vCPUs (AMD EPYC).", "HSE06 single point (50 atoms, 3 k-points, cell with vacuum): 37 min on 16 vCPUs (AMD EPYC).", "HSE06 single point (50 atoms, 4 k-points, cell with vacuum): 50 min on 32 vCPUs (AMD EPYC).", "Together these used 79 vCPU-hours.", "These runs were for 10 cuts of its faces together."]}}